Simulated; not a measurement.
{"formula": "Al4GeO8", "space_group": "C2/m", "property": "shifts of the vibrations at Γ with pressure", "method": {"name": "harmonic modes at Γ, from force constants by perturbation theory in r²SCAN, in cells with 2% less and more volume, with the shape and atoms relaxed", "program": "The DFT code, with our own scripts for the modes and their slopes", "known_error": "In our tests on 14 insulators without moments, half of 62 measured slopes, all under 10 cm⁻¹ per GPa, were met within 0.4, and nine in ten within 1.1."}, "notes": ["A Grüneisen parameter is −d ln ν/d ln V, and a slope is that times the frequency over the bulk modulus, both at zero pressure and 0 K.", "Polar modes are taken at their transverse frequencies.", "In our tests, two codes' Grüneisen parameters differed by up to 0.15 for lines above 170 cm⁻¹, and mostly by up to 0.4 for those from 90 to 150, and none under 90 was compared.", "The cell's angles change too, so the axes' changes needn't add up to the volume's.", "The remaining notes are on the crystal's structure and ground state.", "The gap in r²SCAN is typically 20 to 30% too narrow, by our tests."], "structure": {"cell": {"a": 11.731, "b": 2.911, "c": 9.144, "beta": 124.61}, "sites": [["Al", "4i", 0.2396, 0, 0.6357], ["Al", "4i", 0.4622, 0, 0.2856], ["Ge", "2a", 0, 0, 0], ["O", "4i", 0.1072, 0, 0.69], ["O", "4i", 0.1651, 0, 0.2205], ["O", "4i", 0.3557, 0, 0.5403], ["O", "4i", 0.4386, 0, 0.0773]], "relaxed_in": "r²SCAN", "starting_structure": "a calculated one, made by putting other elements into a structure from the Materials Project or the Crystallography Open Database and relaxing it with the learned potential PET-OMat"}, "values": {"highest_mode_slope_cm-1_per_GPa": 4.6, "highest_mode_gruneisen_parameter": 0.93, "least_gruneisen_parameter_of_modes_from_50_cm-1": -0.79, "modes": [{"frequency_cm-1": 174, "symmetry": "Au", "allowed_in": "infrared", "gruneisen_parameter": 0.4, "slope_cm-1_per_GPa": 0.4, "kinetic_energy_and_motion": "Ge 61%, O 21%, Al 18%"}, {"frequency_cm-1": 184, "symmetry": "Bg", "allowed_in": "Raman", "gruneisen_parameter": 0.96, "slope_cm-1_per_GPa": 1.0, "kinetic_energy_and_motion": "Al 63%, O 37%"}, {"frequency_cm-1": 205, "symmetry": "Ag", "allowed_in": "Raman", "gruneisen_parameter": -0.79, "slope_cm-1_per_GPa": -0.9, "kinetic_energy_and_motion": "O 84%, Al 16%"}, {"frequency_cm-1": 205, "symmetry": "Bu", "allowed_in": "infrared", "gruneisen_parameter": 0.32, "slope_cm-1_per_GPa": 0.4, "kinetic_energy_and_motion": "Ge 41%, Al 30%, O 29%"}, {"frequency_cm-1": 263, "symmetry": "Ag", "allowed_in": "Raman", "gruneisen_parameter": 1.19, "slope_cm-1_per_GPa": 1.7, "kinetic_energy_and_motion": "Al 74%, O 26%"}, {"frequency_cm-1": 266, "symmetry": "Au", "allowed_in": "infrared", "gruneisen_parameter": 0.27, "slope_cm-1_per_GPa": 0.4, "kinetic_energy_and_motion": "Al 70%, O 29%"}, {"frequency_cm-1": 276, "symmetry": "Bg", "allowed_in": "Raman", "gruneisen_parameter": 1.09, "slope_cm-1_per_GPa": 1.6, "kinetic_energy_and_motion": "Al 74%, O 26%"}, {"frequency_cm-1": 284, "symmetry": "Bu", "allowed_in": "infrared", "gruneisen_parameter": -0.22, "slope_cm-1_per_GPa": -0.3, "kinetic_energy_and_motion": "O 82%"}, {"frequency_cm-1": 312, "symmetry": "Bu", "allowed_in": "infrared", "gruneisen_parameter": 0.88, "slope_cm-1_per_GPa": 1.5, "kinetic_energy_and_motion": "O 49%, Al 29%, Ge 22%"}, {"frequency_cm-1": 321, "symmetry": "Ag", "allowed_in": "Raman", "gruneisen_parameter": 0.63, "slope_cm-1_per_GPa": 1.1, "kinetic_energy_and_motion": "O 85%"}, {"frequency_cm-1": 338, "symmetry": "Ag", "allowed_in": "Raman", "gruneisen_parameter": 0.24, "slope_cm-1_per_GPa": 0.4, "kinetic_energy_and_motion": "Al 53%, O 47%"}, {"frequency_cm-1": 370, "symmetry": "Au", "allowed_in": "infrared", "gruneisen_parameter": 1.72, "slope_cm-1_per_GPa": 3.5, "kinetic_energy_and_motion": "O 87%; stretches Al–O"}, {"frequency_cm-1": 374, "symmetry": "Bu", "allowed_in": "infrared", "gruneisen_parameter": 1.08, "slope_cm-1_per_GPa": 2.2, "kinetic_energy_and_motion": "O 51%, Al 35%"}, {"frequency_cm-1": 409, "symmetry": "Bg", "allowed_in": "Raman", "gruneisen_parameter": 1.26, "slope_cm-1_per_GPa": 2.8, "kinetic_energy_and_motion": "O 100%"}, {"frequency_cm-1": 416, "symmetry": "Ag", "allowed_in": "Raman", "gruneisen_parameter": 1.47, "slope_cm-1_per_GPa": 3.3, "kinetic_energy_and_motion": "Al 51%, O 49%"}, {"frequency_cm-1": 423, "symmetry": "Bg", "allowed_in": "Raman", "gruneisen_parameter": 0.84, "slope_cm-1_per_GPa": 1.9, "kinetic_energy_and_motion": "O 97%; stretches Ge–O"}, {"frequency_cm-1": 441, "symmetry": "Au", "allowed_in": "infrared", "gruneisen_parameter": 0.98, "slope_cm-1_per_GPa": 2.3, "kinetic_energy_and_motion": "O 76%; stretches Ge–O"}, {"frequency_cm-1": 453, "symmetry": "Bu", "allowed_in": "infrared", "gruneisen_parameter": 0.55, "slope_cm-1_per_GPa": 1.3, "kinetic_energy_and_motion": "O 61%, Al 25%"}, {"frequency_cm-1": 459, "symmetry": "Ag", "allowed_in": "Raman", "gruneisen_parameter": 1.95, "slope_cm-1_per_GPa": 4.8, "kinetic_energy_and_motion": "O 60%, Al 40%"}, {"frequency_cm-1": 478, "symmetry": "Bu", "allowed_in": "infrared", "gruneisen_parameter": 2.41, "slope_cm-1_per_GPa": 6.2, "kinetic_energy_and_motion": "O 52%, Al 42%; stretches Al–O"}, {"frequency_cm-1": 497, "symmetry": "Bu", "allowed_in": "infrared", "gruneisen_parameter": 0.76, "slope_cm-1_per_GPa": 2.0, "kinetic_energy_and_motion": "O 52%, Ge 24%, Al 24%"}, {"frequency_cm-1": 543, "symmetry": "Ag", "allowed_in": "Raman", "gruneisen_parameter": 1.08, "slope_cm-1_per_GPa": 3.2, "kinetic_energy_and_motion": "O 69%, Al 31%"}, {"frequency_cm-1": 574, "symmetry": "Bu", "allowed_in": "infrared", "gruneisen_parameter": 1.04, "slope_cm-1_per_GPa": 3.2, "kinetic_energy_and_motion": "Al 64%, O 25%"}, {"frequency_cm-1": 581, "symmetry": "Ag", "allowed_in": "Raman", "gruneisen_parameter": 0.83, "slope_cm-1_per_GPa": 2.6, "kinetic_energy_and_motion": "O 56%, Al 44%"}, {"frequency_cm-1": 604, "symmetry": "Bg", "allowed_in": "Raman", "gruneisen_parameter": 1.24, "slope_cm-1_per_GPa": 4.0, "kinetic_energy_and_motion": "O 74%, Al 26%; stretches Al–O"}, {"frequency_cm-1": 611, "symmetry": "Au", "allowed_in": "infrared", "gruneisen_parameter": 1.12, "slope_cm-1_per_GPa": 3.7, "kinetic_energy_and_motion": "O 79%, Al 21%; stretches Al–O"}, {"frequency_cm-1": 661, "symmetry": "Bu", "allowed_in": "infrared", "gruneisen_parameter": 1.38, "slope_cm-1_per_GPa": 4.9, "kinetic_energy_and_motion": "O 73%, Al 26%; stretches Al–O"}, {"frequency_cm-1": 677, "symmetry": "Ag", "allowed_in": "Raman", "gruneisen_parameter": 1.51, "slope_cm-1_per_GPa": 5.5, "kinetic_energy_and_motion": "O 82%, Al 18%; stretches Al–O"}, {"frequency_cm-1": 743, "symmetry": "Ag", "allowed_in": "Raman", "gruneisen_parameter": 1.07, "slope_cm-1_per_GPa": 4.3, "kinetic_energy_and_motion": "O 81%, Al 19%; stretches Al–O"}, {"frequency_cm-1": 752, "symmetry": "Bu", "allowed_in": "infrared", "gruneisen_parameter": 1.31, "slope_cm-1_per_GPa": 5.3, "kinetic_energy_and_motion": "O 75%, Al 23%; stretches Al–O"}, {"frequency_cm-1": 773, "symmetry": "Bu", "allowed_in": "infrared", "gruneisen_parameter": 0.93, "slope_cm-1_per_GPa": 3.9, "kinetic_energy_and_motion": "O 86%; stretches Al–O"}, {"frequency_cm-1": 815, "symmetry": "Ag", "allowed_in": "Raman", "gruneisen_parameter": 0.85, "slope_cm-1_per_GPa": 3.8, "kinetic_energy_and_motion": "O 84%, Al 16%; stretches Al–O"}, {"frequency_cm-1": 819, "symmetry": "Bg", "allowed_in": "Raman", "gruneisen_parameter": 1.26, "slope_cm-1_per_GPa": 5.6, "kinetic_energy_and_motion": "O 67%, Al 33%; stretches Al–O"}, {"frequency_cm-1": 820, "symmetry": "Bu", "allowed_in": "infrared", "gruneisen_parameter": 1.23, "slope_cm-1_per_GPa": 5.4, "kinetic_energy_and_motion": "O 82%; stretches Al–O and Ge–O"}, {"frequency_cm-1": 820, "symmetry": "Au", "allowed_in": "infrared", "gruneisen_parameter": 1.25, "slope_cm-1_per_GPa": 5.5, "kinetic_energy_and_motion": "O 67%, Al 33%; stretches Al–O"}, {"frequency_cm-1": 910, "symmetry": "Ag", "allowed_in": "Raman", "gruneisen_parameter": 0.93, "slope_cm-1_per_GPa": 4.6, "kinetic_energy_and_motion": "O 76%, Al 24%; stretches Al–O"}], "bulk_modulus_GPa": 185, "percent_change_of_axes_for_1_percent_of_volume": {"a": 0.53, "b": 0.2, "c": 0.24}}, "ground_state": {"method": "r²SCAN", "program": "dft", "energy_above_hull_meV_per_atom": 16, "magnetic_order": "none"}, "notes_on_the_results": {"notes": ["A separate calculation of its harmonic spectrum, by frozen waves, found no imaginary mode at its own wavevectors."]}, "run_times": {"this_property": ["r²SCAN relaxation in a fixed cell, 4 runs (13 atoms, 300 k-points): from 3 s (1 step) to 4 s (5 steps) on one H100 GPU, summing to 13 s.", "r²SCAN relaxation in a fixed cell (13 atoms, 300 k-points, 5 steps): 15 s on 16 vCPUs (AMD EPYC).", "r²SCAN relaxation in a fixed cell, 2 runs (13 atoms, 300 k-points): 8 s (2 steps) and 14 s (4 steps) on 16 vCPUs (Intel Xeon).", "r²SCAN DFPT Γ-point phonons with their ground state, 3 runs (13 atoms, 80 k-points): 14 to 17 s each on 16 vCPUs (Intel Xeon), summing to 47 s.", "Together these used 22 vCPU-minutes and 13 s of an H100."]}}